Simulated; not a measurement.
{"series": "RuOF4* + Al* → RuOF3* + AlF* on Ru(0001)", "what_changes": "the layer that covers the face", "about": "These values are gathered from the members' own records, and the series may have further members that aren't given here. A pair of members is compared in the methods that have both. The methods disagree on it if two put it in opposite orders, each by more than any stated margin, and it's otherwise too close to tell if one is within that margin. Signs are counted likewise. A percentage is null where the mean size is within the margin. Agreement between methods doesn't show that they're right.", "quantities": [{"quantity": "the top above the reactants, in eV", "methods_and_checks": ["Plane-wave PAW DFT. rev-vdW-DF2 made the structures and vibrations, from starts that learned potentials proposed, and r²SCAN+rVV10, optB88-vdW and RPBE are single points on those structures. optB88-vdW is close kin to rev-vdW-DF2, so their agreement shows little. RPBE has no dispersion, so it binds large fragments too weakly, to the slab and to each other. A star marks what is adsorbed. Energies are electronic, with no zero-point energy unless they say so. PET-MAD ran with D3 dispersion. A covered cell keeps its whole layer, and no barrier to getting through that is counted. Against 15 barriers of small molecules on Ru, Rh, Ir and NiAl, derived from measurements (three are those of functionals that match molecular beams, one of them RPBE), the mean absolute error was 0.41 eV (46% of the mean size) in rev-vdW-DF2, 0.50 (55%) in r²SCAN+rVV10, 0.35 (39%) in optB88-vdW and 0.16 (18%) in RPBE. On average rev-vdW-DF2 put the 7 from the gas 0.56 eV (77%) too low, the 5 splittings on the surface 0.29 eV (31%) too low and the 3 recombinations 0.28 eV (22%) too high. In rev-vdW-DF2, 29 differences between them of over 0.2 eV (0.87 on average) were 58% off, and 86% had the right sign. So rev-vdW-DF2 missed our pass mark (0.2 eV and 25%, with differences under 50% off and 85% right in sign). RPBE met it. Trends between faces are barely tested. No measured case had a halogen, a precursor or a large ligand, or was on Mo or a silicide. That check is of clean faces. Among spectators only two values were checked, water's binding among O on Ru and CO's barrier to burning among O on Rh (with 0.44 of a layer, against the measured 0.5), and the mean absolute error was 0.18 eV (20% of the mean size) in rev-vdW-DF2, 0.33 (37%) in r²SCAN+rVV10, 0.18 (21%) in optB88-vdW and 0.27 (30%) in RPBE. These are too few for a pass."], "members": [{"member": "none", "rev-vdW-DF2": -0.71, "r²SCAN+rVV10": -0.7, "optB88-vdW": -0.75, "RPBE": -0.71}, {"member": "Al*, 14 in the cell, or 13.8 a nm²", "note": "Its own record lists doubts.", "rev-vdW-DF2": 1.4, "r²SCAN+rVV10": 2.1, "optB88-vdW": 1.22, "RPBE": 1.58}], "agreement": {"margin": 0.05, "all methods but RPBE": {"on_each_member's_sign": {"agree": 2, "disagree": 0}, "on_each_pair's_order": {"agree": 1, "disagree": 0}}, "all methods": {"on_each_member's_sign": {"agree": 2, "disagree": 0}, "on_each_pair's_order": {"agree": 1, "disagree": 0}}, "r²SCAN+rVV10 against rev-vdW-DF2": {"on_each_member's_sign": {"agree": 2, "disagree": 0}, "on_each_pair's_order": {"agree": 1, "disagree": 0}, "mean_difference": 0.355, "mean_absolute_difference_as_percent_of_the_mean_size": 33.6, "mean_absolute_difference_in_changes_between_members_as_percent_of_their_mean_size": 32.7}, "optB88-vdW against rev-vdW-DF2": {"on_each_member's_sign": {"agree": 2, "disagree": 0}, "on_each_pair's_order": {"agree": 1, "disagree": 0}, "mean_difference": -0.11, "mean_absolute_difference_as_percent_of_the_mean_size": 10.4, "mean_absolute_difference_in_changes_between_members_as_percent_of_their_mean_size": 6.6}, "RPBE against rev-vdW-DF2": {"on_each_member's_sign": {"agree": 2, "disagree": 0}, "on_each_pair's_order": {"agree": 1, "disagree": 0}, "mean_difference": 0.09, "mean_absolute_difference_as_percent_of_the_mean_size": 8.5, "mean_absolute_difference_in_changes_between_members_as_percent_of_their_mean_size": 8.5}}}]}